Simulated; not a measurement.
{"property": "XPS core-level shifts at a defect", "host": "wurtzite GaN", "formula": "GaN", "space_group": "P6_3mc", "defect": "Sc on a site of Ga next to Zn on a site of Ga", "symbol": "Sc_Ga–Zn_Ga(-1)", "charge": -1, "series": ["Core-level shifts of Sc in wurtzite GaN", "Core-level shifts of Zn in wurtzite GaN", "Core-level shifts of the host's atoms around a guest on a site of Ga next to Zn on a site of Ga in wurtzite GaN"], "method": "Every value is calculated by DFT, and not measured, in the plane-wave PAW program VASP 6.6.1. The cell has 156 sites, on a lattice from r²SCAN in our DFT code, with one mean-value k-point, a cutoff of 410 eV, a finer grid for the density than usual and the PAW files Ga_d_GW, N, Sc_sv and Zn. The start is the lowest state of this charge in an earlier search of many sites, shapes and spins, in r²SCAN and HSE06. Its relaxation is in the meta-GGA r²SCAN, as a closed shell. That state's bonds, charges and core levels are used to choose at most three atoms, within 5.5 Å of the defect. On that structure, r²SCAN, the screened hybrid HSE06 and the GGA PBEsol give each one's binding energy as the difference of two total energies (ΔSCF), without and with a whole core hole. Its electron leaves the cell, the valence electrons relax, and the atoms and the other core electrons are held. The hole has no spin, and there is no spin–orbit coupling. Such an energy holds a constant of the PAW file, so only its shift is given, from a reference in the same supercell. Our own code aligns each cell with the perfect one by its far atoms' core levels, and takes out the potential of a charged defect's images, as Kumagai and Oba's point charges (Phys. Rev. B 89, 195205) in the crystal's calculated static permittivity. Bader charges are from critic2, with the smooth valence density summed in the whole density's basins, so they can differ from all-electron ones. The warm-ups start from neutral atoms' density, which in a charged cell draws a harmless warning from VASP's mixer (BRMIX).", "definitions": "A positive shift is to a higher binding energy. It's that between two peaks of one sample, with one Fermi level, in the limit of few defects. A defect that moves the Fermi level also moves all the peaks together, which isn't counted. A charged defect's own potential is counted, with no screening by free carriers or by a nearby defect of the other sign. The initial-state part is from the Kohn–Sham core level in the ground state, and the screening part is the rest, which is negative where the electrons screen the hole better than at the reference. The final state is the one that an SCF with a closed shell reached, and there are no satellites, widths or intensities. Few atoms lie beside a dilute defect, so a shift doesn't show that its peak could be seen. A small v is a vacancy.", "lab_check": "This method missed its lab check, whose mark was a mean miss of 25%. On 36 shifts of a host's atom with one or two known bonds changed, r²SCAN's mean miss was 0.63 eV, or 56% of the measured shifts' mean size (59% in HSE06 and 52% in PBEsol). Of the 34 that were measured at 0.3 eV or more, it gave 33 the right sign and 1 almost no shift, but it gave the smaller shift of Si–H in silicon the wrong sign. All are lines of O, C, Si, Ge or As, so no metal's line was checked, and none was measured at a lone defect in a bulk crystal. They are of the same bond at a surface, at an interface or in a film, where its strain, screening and charge differ. Our shift was too large in 13 of the 14 where our defect was charged (mostly O–H), and too small in 15 of the 22 where it was neutral. On 6 shifts between two forms of a guest, mostly in heavily doped or implanted samples, r²SCAN's mean miss was 2.55 eV (89%), with every sign right. Most of that miss is from two shifts in SiO₂ between forms of opposite charge, which it made about 2.5 times too large.", "known_error": "In our tests in r²SCAN, a cell about twice as large moved 35 shifts at 16 charged defects by a mean 0.02 eV (1.5% of their mean size) and at most 0.08, and 12 shifts at 6 neutral ones by a mean 0.04 eV (6%) and at most 0.15, at a deep defect in silicon. A cutoff of 600 eV with harder PAW files for the light elements moved 20 shifts by a mean 0.01 eV (0.7%). Like atoms' core levels in the perfect cells differ by up to 0.04 eV, and mostly by under 0.01, so a shift of under 0.1 eV means little. Searching 61 defects again, with three times the random moves, found a lower state at 7 of their 183 stable charges (4%).", "lines": [{"line": "Sc 2p", "atom": "Sc1", "which": "the defect's own Sc", "neighbours_in_r²SCAN": "4 N at 2.03 to 2.07 Å", "Bader_charge_in_r²SCAN_e": 1.86, "against": "the line of Sc_Ga(0) in the same crystal", "shift_eV": {"r²SCAN": -0.55, "HSE06": -0.55, "PBEsol": -0.53}, "agreement_between_methods": "The three methods agree on the sign. They span 0.02 eV, or 4% of their mean size.", "parts_in_r²SCAN_eV": {"initial_state": -0.53, "screening": -0.02}, "alignment_and_images_included_in_r²SCAN_eV": -0.37, "reference_sites_in_r²SCAN": [{"neighbours": "4 N at 2.06 to 2.07 Å", "Bader_charge_e": 1.87}]}, {"line": "Zn 2p", "atom": "Zn2", "which": "the defect's own Zn", "neighbours_in_r²SCAN": "4 N at 2.02 Å", "Bader_charge_in_r²SCAN_e": 1.09, "against": "the line of Zn_Ga(-1) in the same crystal", "shift_eV": {"r²SCAN": 0.05, "HSE06": 0.05, "PBEsol": 0.05}, "agreement_between_methods": "The three methods agree that it's within 0.1 eV of zero. They span 0.00 eV.", "parts_in_r²SCAN_eV": {"initial_state": 0.1, "screening": -0.05}, "alignment_and_images_included_in_r²SCAN_eV": 0.01, "reference_sites_in_r²SCAN": [{"neighbours": "4 N at 2.02 Å", "Bader_charge_e": 1.1}]}, {"line": "N 1s", "atom": "N3", "which": "the N whose bonds the defect changes most, or one of several such, which is on or near a site of its own, 2.0 Å from the nearest part of the defect", "neighbours_in_r²SCAN": "2 Ga at 1.90 Å, 1 Zn at 2.02 Å and 1 Sc at 2.03 Å", "Bader_charge_in_r²SCAN_e": -1.65, "against": "the line of N in the perfect crystal", "shift_eV": {"r²SCAN": -1.22, "HSE06": -1.26, "PBEsol": -1.18}, "agreement_between_methods": "The three methods agree on the sign. They span 0.08 eV, or 7% of their mean size.", "parts_in_r²SCAN_eV": {"initial_state": -1.24, "screening": 0.02}, "alignment_and_images_included_in_r²SCAN_eV": -0.36, "reference_sites_in_r²SCAN": [{"neighbours": "4 Ga at 1.95 Å", "Bader_charge_e": -1.61}]}], "structure_in_r²SCAN": {"shape": "One Sc lies on a 4-fold site of Ga, with 4 N at 2.03 to 2.07 Å. One Zn lies on a 4-fold site of Ga, with 4 N at 2.02 Å. Those two atoms are 3.20 Å apart.", "largest_force_eV_per_Å": 0.01, "triplet_above_the_closed_shell_at_this_structure_and_k_point_eV": 3.1, "nearest_and_most_shifted_atoms": {"columns": "atom, x, y and z (Å from the defect's middle), Bader charge (e), and initial-state shift (eV; Ga 2p, N 1s, Sc 2p and Zn 2p) from its own site in the perfect crystal, or for one of the defect's own atoms from its reference", "rows": ["Sc1 -0.792 0.457 -1.311 +1.86 -0.53", "Zn2 0.792 -0.457 1.311 +1.09 +0.10", "N3 -0.876 0.505 0.712 -1.65 -1.24", "N4 0.786 -2.360 0.634 -1.61 -0.84", "N5 0.788 -0.453 3.331 -1.61 -0.85", "N6 2.439 0.499 0.636 -1.61 -0.84", "N7 0.908 -0.521 -1.973 -1.67 -0.88", "N8 -0.804 2.423 -1.966 -1.67 -0.77", "N9 -2.501 -0.511 -1.968 -1.67 -0.77", "Ga10 0.781 -2.277 3.890 +1.61 -0.46", "Ga11 -0.797 0.459 3.883 +1.62 -0.47", "Ga12 2.366 0.461 3.893 +1.61 -0.45", "Ga13 2.364 -3.206 1.293 +1.61 -0.46", "Ga14 3.963 -0.443 1.296 +1.61 -0.45", "Ga15 -0.796 -3.202 1.291 +1.61 -0.47", "Ga16 2.383 2.290 1.295 +1.61 -0.47", "Ga17 0.816 -2.325 -1.283 +1.61 -0.50"]}, "references": {"Sc_Ga(0)": "One Sc lies on a 4-fold site of Ga, with 4 N at 2.06 to 2.07 Å.", "Zn_Ga(-1)": "One Zn lies on a 4-fold site of Ga, with 4 N at 2.02 Å."}, "primitive_cell_Å": ["3.1839 0.0000 0.0000", "-1.5920 2.7574 0.0000", "0.0000 0.0000 5.1846"], "supercell_matrix": [[3, -1, 1], [-2, -3, 2], [1, -2, -2]], "nearest_image_Å": 12.6}, "run_times": ["r²SCAN relaxation in VASP, with core levels and a triplet's single point, 3 runs (156 atoms): 599 to 939 s each on 16 vCPUs (AMD EPYC, Intel Xeon).", "r²SCAN relaxation of the perfect cell in VASP, with core levels (156 atoms): 701 s on 16 vCPUs (AMD EPYC).", "r²SCAN single point in VASP, and its Bader charges in critic2, 4 runs (156 atoms): 402 to 605 s each on 16 vCPUs (AMD EPYC, Intel Xeon).", "r²SCAN single points without a core hole and with each, in VASP, from a semilocal warm-up, 4 runs (156 atoms): 970 to 3,332 s each on 16 vCPUs (AMD EPYC, Intel Xeon).", "HSE06 single point without a core hole, in VASP, from a semilocal warm-up, 4 runs (156 atoms): 2,467 to 3,488 s each on 16 vCPUs (AMD EPYC).", "HSE06 single point with a core hole, in VASP, from a semilocal warm-up, 6 runs (156 atoms): 1,786 to 3,591 s each on 16 vCPUs (AMD EPYC, Intel Xeon).", "PBEsol single points without a core hole and with each, in VASP, from a semilocal warm-up, 4 runs (156 atoms): 486 to 2,382 s each on 16 vCPUs (AMD EPYC, Intel Xeon).", "PBEsol single point without a core hole, in VASP, from a semilocal warm-up (156 atoms): 181 s on 16 vCPUs (Intel Xeon)."]}